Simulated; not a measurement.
{"material": "amorphous Zr₁O₁.₂₂N₀.₅₂ on 4H-SiC", "family": "amorphous insulators on GaN and silicon carbide", "design": {"channel": "4H-SiC", "host": "Zr", "guest": "Zr", "share": 0.3, "nitrogen": 0.3}, "what": "one cell of amorphous Zr₁O₁.₂₂N₀.₅₂", "formula": "Zr38N20O46", "method": "Quenched from the melt with the learned potential PET-MAD, which also gave the vibrations, and relaxed with its cell in r²SCAN (our DFT code). The gap with vibrations is from one snapshot, so its difference from the gap at rest is noisy. A gap is at Γ. It passes over one filled level for every 20 anions, and up to as many empty ones that are spread over fewer than ten atoms. The optical permittivity is from r²SCAN in VASP.", "check_against_measurements": {"summary": "Barriers for holes were compared with 18 photoemission values from three groups, mostly of simple oxides on GaN. A change of insulator within one group's values was 0.63 eV off, against 1.03 eV for predicting no change, but among the metal oxides alone it was hardly better than predicting no change. Barriers for electrons failed the same check (1.6 eV off, no better than no change), and oxynitrides, the interface's own dipole and the other properties are unchecked.", "properties": {"barrier for holes": {"bar": "missed, with an error in a change of 0.63 eV, where 0.5 was allowed and predicting no change gives 1.03", "least_change_taken_as_resolved": "0.65 eV"}}, "failed": {"barrier for electrons": "an error in a change of 1.63 eV, against a bar of 0.50 and 1.60 for predicting no change"}}, "known_limit": "Against 12 measured cases on GaN and SiC, ten of this method's conduction edges were within about 0.8 eV, as often high as low. MgO's was about 3 eV too low, and that of an oxide of Al and Ti 1.5 eV too high. So a change in the barrier for electrons between insulators was no better than predicting none.", "caveats": ["By our own rule, a cell is partly crystallised if its cations' strongest Bragg peak is over half a perfect crystal's. Glassy ones have 0.15 to 0.4 of it, and some lie between.", "The hybrid's gaps of these glasses can miss those of real films by about 2 eV either way. Silica's is 9.9 eV against a measured 8.9 (Afanas'ev and Stesmans, 2000), and MgO's barriers on GaN are 2.3 eV for holes and 0.1 for electrons, against a measured 1.2 and 2.8 (Supardan and colleagues, 2019)."], "quench_ps": 13.8, "partly_crystallised": false, "density_g_cm3": 5.257, "optical_permittivity_zz": 5.499, "gap_ev": {"r2scan": 3.264, "hse06": 4.074, "dielectric_dependent_pbe0": 4.286, "dielectric_dependent_pbe0_with_vibrations": 4.145}, "cations": {"Zr": {"anions_around": 6.105, "median_bond_angstrom": 2.15}}, "largest_force_left_ev_angstrom": 0.036, "structure_from_learned_potential": {"lattice_angstrom": [[11.221, 0.0, 0.0], [0.0, 11.221, 0.0], [0.0, 0.0, 11.221]], "sites_fractional": [["O", 0.6236, 0.0113, 0.6295], ["Zr", 0.6757, 0.2733, 0.2339], ["Zr", 0.5346, 0.0825, 0.076], ["Zr", 0.1745, 0.8741, 0.2063], ["O", 0.5332, 0.9423, 0.2055], ["O", 0.2515, 0.5966, 0.5102], ["O", 0.6385, 0.9323, 0.9839], ["Zr", 0.7077, 0.0234, 0.4721], ["Zr", 0.5376, 0.53, 0.8336], ["Zr", 0.701, 0.8871, 0.1917], ["O", 0.5202, 0.7243, 0.889], ["N", 0.1118, 0.8174, 0.0442], ["Zr", 0.7152, 0.7683, 0.9436], ["Zr", 0.1105, 0.7669, 0.8678], ["O", 0.518, 0.9843, 0.4405], ["O", 0.6272, 0.7164, 0.112], ["O", 0.9073, 0.1736, 0.0078], ["O", 0.3138, 0.1742, 0.7605], ["Zr", 0.1802, 0.771, 0.5332], ["O", 0.8966, 0.7361, 0.8877], ["Zr", 0.2612, 0.1723, 0.1398], ["Zr", 0.9738, 0.7155, 0.0968], ["O", 0.8317, 0.8307, 0.0812], ["O", 0.0078, 0.892, 0.7495], ["N", 0.2881, 0.6331, 0.9104], ["Zr", 0.4361, 0.4125, 0.1829], ["O", 0.0672, 0.162, 0.7671], ["Zr", 0.9693, 0.4396, 0.2116], ["O", 0.0422, 0.5873, 0.9448], ["Zr", 0.2604, 0.5165, 0.7291], ["N", 0.8956, 0.3574, 0.8467], ["O", 0.9859, 0.7185, 0.5214], ["Zr", 0.9302, 0.0681, 0.6783], ["N", 0.4316, 0.605, 0.6868], ["O", 0.2107, 0.7438, 0.3503], ["N", 0.8861, 0.2757, 0.2546], ["N", 0.3603, 0.4474, 0.3587], ["Zr", 0.4361, 0.0224, 0.5997], ["O", 0.8029, 0.0914, 0.805], ["O", 0.2932, 0.3434, 0.0832], ["N", 0.5071, 0.514, 0.0274], ["Zr", 0.9, 0.2465, 0.4413], ["Zr", 0.6797, 0.3286, 0.5828], ["O", 0.5455, 0.4155, 0.5029], ["O", 0.1681, 0.1475, 0.9812], ["N", 0.4996, 0.2278, 0.1868], ["Zr", 0.0451, 0.2695, 0.9206], ["O", 0.1706, 0.3983, 0.8578], ["O", 0.2904, 0.9671, 0.3352], ["Zr", 0.3933, 0.2912, 0.4562], ["O", 0.1678, 0.681, 0.7021], ["N", 0.4527, 0.9631, 0.7761], ["Zr", 0.2107, 0.5592, 0.3239], ["N", 0.5785, 0.163, 0.9022], ["O", 0.7167, 0.8297, 0.7719], ["N", 0.3621, 0.0471, 0.0532], ["O", 0.478, 0.7045, 0.4035], ["N", 0.0517, 0.1821, 0.5274], ["N", 0.0515, 0.4685, 0.3742], ["Zr", 0.8892, 0.5355, 0.8564], ["N", 0.2433, 0.8788, 0.8373], ["N", 0.6134, 0.4425, 0.2494], ["O", 0.2709, 0.2205, 0.3243], ["O", 0.8046, 0.1677, 0.5842], ["O", 0.2933, 0.1367, 0.5334], ["Zr", 0.2898, 0.0414, 0.8853], ["Zr", 0.1609, 0.0878, 0.3995], ["Zr", 0.761, 0.2533, 0.9088], ["Zr", 0.9228, 0.1148, 0.1807], ["N", 0.8499, 0.9303, 0.5768], ["O", 0.6894, 0.208, 0.4073], ["Zr", 0.4171, 0.6802, 0.0461], ["Zr", 0.1976, 0.4983, 0.0181], ["O", 0.0616, 0.3654, 0.0782], ["Zr", 0.6338, 0.9995, 0.81], ["O", 0.3998, 0.4122, 0.8272], ["Zr", 0.3818, 0.7851, 0.7672], ["O", 0.1003, 0.4282, 0.6422], ["N", 0.6348, 0.3752, 0.7584], ["O", 0.0033, 0.8072, 0.2558], ["Zr", 0.4797, 0.2617, 0.7786], ["O", 0.3154, 0.5641, 0.1561], ["O", 0.3364, 0.8547, 0.5858], ["Zr", 0.6745, 0.5283, 0.1074], ["N", 0.7468, 0.8703, 0.3609], ["O", 0.7317, 0.0774, 0.1688], ["O", 0.7254, 0.3463, 0.059], ["O", 0.349, 0.8023, 0.1672], ["O", 0.8991, 0.0565, 0.3659], ["O", 0.5102, 0.2077, 0.6016], ["Zr", 0.8776, 0.7879, 0.6918], ["O", 0.8877, 0.5986, 0.692], ["O", 0.3173, 0.3698, 0.5993], ["O", 0.0987, 0.9271, 0.4747], ["Zr", 0.438, 0.5649, 0.4992], ["Zr", 0.9244, 0.8687, 0.4131], ["Zr", 0.431, 0.8608, 0.3288], ["N", 0.1058, 0.0636, 0.2155], ["N", 0.838, 0.4039, 0.5209], ["O", 0.8589, 0.5635, 0.1366], ["Zr", 0.1735, 0.2507, 0.647], ["O", 0.7179, 0.5786, 0.9116], ["O", 0.0965, 0.5791, 0.1682], ["Zr", 0.9806, 0.5147, 0.5413]]}, "structure_after_r2scan": {"lattice_angstrom": [[11.308, 0.183, -0.065], [0.183, 11.121, -0.118], [-0.065, -0.118, 11.265]], "sites_fractional": [["O", 0.6206, 0.0091, 0.6296], ["Zr", 0.679, 0.2798, 0.2366], ["Zr", 0.5407, 0.0886, 0.0746], ["Zr", 0.1695, 0.8697, 0.2121], ["O", 0.5373, 0.9467, 0.2012], ["O", 0.2539, 0.5974, 0.5078], ["O", 0.6387, 0.9338, 0.9802], ["Zr", 0.7026, 0.0269, 0.4746], ["Zr", 0.5377, 0.5315, 0.8343], ["Zr", 0.7055, 0.8879, 0.1929], ["O", 0.5128, 0.7236, 0.8914], ["N", 0.1136, 0.8065, 0.0489], ["Zr", 0.7175, 0.7686, 0.9452], ["Zr", 0.1199, 0.7632, 0.8715], ["O", 0.5142, 0.9931, 0.4389], ["O", 0.6431, 0.7215, 0.1149], ["O", 0.9073, 0.1712, 0.0077], ["O", 0.3199, 0.1708, 0.7577], ["Zr", 0.1804, 0.7729, 0.5326], ["O", 0.8968, 0.7335, 0.8915], ["Zr", 0.2591, 0.1721, 0.1413], ["Zr", 0.9716, 0.7132, 0.0928], ["O", 0.835, 0.8397, 0.0771], ["O", 0.0115, 0.8894, 0.755], ["N", 0.2755, 0.619, 0.9071], ["Zr", 0.4392, 0.4185, 0.1815], ["O", 0.0728, 0.1533, 0.7659], ["Zr", 0.9674, 0.4367, 0.2102], ["O", 0.0404, 0.5804, 0.9425], ["Zr", 0.2626, 0.5179, 0.7292], ["N", 0.8952, 0.3529, 0.8445], ["O", 0.9867, 0.7189, 0.523], ["Zr", 0.9301, 0.069, 0.6802], ["N", 0.4322, 0.6036, 0.6863], ["O", 0.1996, 0.7387, 0.3496], ["N", 0.886, 0.2745, 0.2551], ["N", 0.3614, 0.4479, 0.356], ["Zr", 0.4331, 0.0252, 0.5999], ["O", 0.8024, 0.0892, 0.8043], ["O", 0.2957, 0.3405, 0.0855], ["N", 0.505, 0.5223, 0.0281], ["Zr", 0.8985, 0.2439, 0.4418], ["Zr", 0.6802, 0.3311, 0.5813], ["O", 0.5422, 0.416, 0.5032], ["O", 0.1665, 0.1379, 0.9842], ["N", 0.5074, 0.235, 0.1875], ["Zr", 0.0426, 0.2613, 0.92], ["O", 0.1702, 0.3816, 0.8537], ["O", 0.2887, 0.9597, 0.342], ["Zr", 0.3904, 0.2913, 0.4575], ["O", 0.1757, 0.689, 0.7006], ["N", 0.4546, 0.9628, 0.7737], ["Zr", 0.2062, 0.5557, 0.3223], ["N", 0.5808, 0.1649, 0.9006], ["O", 0.7176, 0.8254, 0.7721], ["N", 0.3695, 0.0552, 0.0511], ["O", 0.4786, 0.7099, 0.4041], ["N", 0.0524, 0.1884, 0.5283], ["N", 0.049, 0.4695, 0.3727], ["Zr", 0.8888, 0.5333, 0.8524], ["N", 0.2596, 0.8685, 0.8613], ["N", 0.6139, 0.4512, 0.2496], ["O", 0.2728, 0.2175, 0.3251], ["O", 0.8048, 0.1707, 0.5852], ["O", 0.29, 0.1396, 0.5346], ["Zr", 0.2946, 0.0422, 0.8872], ["Zr", 0.1619, 0.0893, 0.4019], ["Zr", 0.7585, 0.2548, 0.9062], ["Zr", 0.9221, 0.111, 0.1782], ["N", 0.8502, 0.9318, 0.5797], ["O", 0.6894, 0.2109, 0.4084], ["Zr", 0.3953, 0.6816, 0.0368], ["Zr", 0.193, 0.4871, 0.0177], ["O", 0.0642, 0.3555, 0.0798], ["Zr", 0.6357, 0.9983, 0.8079], ["O", 0.4022, 0.4151, 0.828], ["Zr", 0.3873, 0.7892, 0.7609], ["O", 0.1005, 0.4371, 0.643], ["N", 0.6361, 0.3709, 0.7607], ["O", 0.9963, 0.8085, 0.2532], ["Zr", 0.4809, 0.2625, 0.7758], ["O", 0.3083, 0.5657, 0.1524], ["O", 0.3316, 0.86, 0.588], ["Zr", 0.6734, 0.5324, 0.1068], ["N", 0.745, 0.8748, 0.3645], ["O", 0.7338, 0.0785, 0.1684], ["O", 0.7241, 0.3466, 0.0593], ["O", 0.3475, 0.8046, 0.1695], ["O", 0.9, 0.0564, 0.3657], ["O", 0.5079, 0.2088, 0.5975], ["Zr", 0.8812, 0.7893, 0.6938], ["O", 0.8852, 0.5998, 0.6899], ["O", 0.3146, 0.3695, 0.6017], ["O", 0.0956, 0.9293, 0.4736], ["Zr", 0.4378, 0.57, 0.496], ["Zr", 0.9243, 0.8702, 0.4145], ["Zr", 0.4385, 0.8661, 0.3228], ["N", 0.1074, 0.0617, 0.2181], ["N", 0.8344, 0.406, 0.5199], ["O", 0.8584, 0.5626, 0.1316], ["Zr", 0.1727, 0.2541, 0.6532], ["O", 0.7171, 0.5776, 0.9092], ["O", 0.092, 0.5706, 0.1669], ["Zr", 0.9772, 0.5154, 0.5392]]}, "run_times": ["r²SCAN and HSE06 on the channel's crystal in our DFT code (8 atoms): 8 s on 16 vCPUs (Intel Xeon).", "melt, quench and vibrations of the glass with PET-MAD, 6 runs (104 atoms): 971 to 1,063 s each on 4 vCPUs (Intel Xeon).", "r²SCAN relaxation of the glass in our DFT code, 6 runs (104 atoms): 170 to 737 s each on 16 vCPUs (AMD EPYC, Intel Xeon).", "levels of the glass in our DFT code, once with HSE06 and twice with dielectric-dependent PBE0, 6 runs (104 atoms): 196 to 288 s each on 16 vCPUs (AMD EPYC).", "melt and quench of the insulator on the channel with PET-MAD, 10 runs (277 atoms): 1,264 to 1,665 s each on 16 vCPUs (AMD EPYC).", "r²SCAN relaxation of the stack in our DFT code, 10 runs (373 atoms): 171 to 679 s each on 16 vCPUs (AMD EPYC, Intel Xeon)."]}